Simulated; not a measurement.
{"property": "adsorption energy beyond DFT", "adsorbate": "SiH3(NMe2)", "adsorbate_name": "(dimethylamino)silane", "adsorbate_formula": "C2H9NSi", "surface": "amorphous SiO₂ with 4.1 OH per nm²", "series": ["Adsorption of the dimethylaminosilanes on amorphous SiO₂ with 4.1 OH per nm², changing the number of amino groups", "Adsorption of the monoaminosilanes on amorphous SiO₂ with 4.1 OH per nm², changing the amino group", "Adsorption of SiH3(NMe2) on hydroxylated amorphous oxides, changing the oxide", "Adsorption of SiH3(NMe2) on hydroxylated SiO₂, changing its form and face", "Adsorption of SiH3(NMe2) on the metals, nitrides and oxides that meet in selective deposition, changing the surface", "Adsorption of SiH3(NMe2) on amorphous SiO₂, changing how the surface is ended"], "definition": "The energy of the slab with one adsorbate, less those of the relaxed clean slab and the free adsorbate, so that a negative one means binding. It has no zero-point, thermal or spin–orbit term.", "slab": "The slab was cut from a glass that the learned potential PET-MAD-S 1.6 quenched from the melt, and that r²SCAN+rVV10 relaxed to zero stress. Its lower part is held, and the cut bonds there are capped with H or OH. That potential chose which silanols to condense, and annealed the top, and r²SCAN+rVV10 then chose among several forms. Its cell has 60 O, 29 Si and 12 H, and one adsorbate on one side, which is 0.69 per nm².", "structures": "A value beyond DFT is from single points on r²SCAN+rVV10's lattice and structures, and not at its own minimum. The structure with the adsorbate is the lowest found in which it stays whole, from poses that learned potentials proposed. No atom of it is within bonding distance of the surface. It accepts 1 hydrogen bond.", "methods": {"RPA": "Exact exchange and the RPA's correlation on PBEsol's orbitals, with PAW, cutoffs of 570 eV for the orbitals and 200 eV for the response, and the DFT code's own corrections for that cutoff and for the mesh. It takes the whole slab, without spin, in a cell 24 Å high, with the Γ point, and the free adsorbate in a box. rSE adds renormalised single excitations.", "CCSD(T)-corrected": "The slab's value in RPA+rSE, plus CCSD(T)'s less RPA+rSE's on the slab's atoms that lie round the adsorbate, which are cut alike from the clean slab. With H on their 17 cut bonds they make a cluster of 2 separate pieces, H14O8Si6 and H6O3Si2. CCSD(T) is MP2, extrapolated from triple- and quadruple-zeta sets with half of the counterpoise correction, plus its difference from MP2 in the smaller set, with frozen cores, frozen natural orbitals and a tolerance of 1 meV. The sets are correlation-consistent, with diffuse functions on N and O. The cluster's RPA is extrapolated like its MP2, and its functionals take the larger set.", "the functionals": "Plane-wave PAW DFT, with a dipole correction and Gaussian smearing of 0.01 eV, extrapolated to none. r²SCAN+rVV10 relaxed the slabs at a cutoff of 570 eV with the Γ point. rev-vdW-DF2, RPBE-D3, HSE06-D3 and ωB97M-V are self-consistent single points on those structures, at 510 eV (570 for ωB97M-V). D3 is the dftd3 library's, with zero damping for RPBE and Becke–Johnson damping for HSE06. The free adsorbate is in a box, at Γ, relaxed from a conformer that the learned potential OrbMol chose. The DFT code's cutoffs are the middle of a smooth edge, and its single points have its search for lower electronic states. The slab's runs have no spin, and that with the adsorbate was tested for a magnetic state."}, "known_errors": {"beyond DFT": "This sort of face and adsorbate is unchecked against measurements. Against 14 measured energies of small molecules on hydroxylated silica, CCSD(T)-corrected erred by 0.43 eV (79%) on average, nearly all by binding too strongly, which missed our marks; r²SCAN+rVV10 erred by 0.51 eV (95%) in the same cases. All but one set a powder against the best site of one patch of glass, which is a hollow or a strained Si. In tests of convergence alone, a finer mesh or a higher response cutoff moved the RPA by 0.01 eV (1%) on average. A larger cluster moved the corrected value by 0.01 eV (1%). It also keeps the difference between RPA+rSE in plane waves and in Gaussians, which was 0.02 eV (2%) on average and 0.09 eV at most.", "the functionals": "Against 14 measured energies of small molecules on hydroxylated silica, r²SCAN+rVV10 failed our check. It missed them by 0.51 eV on average (95% of their mean), mostly binding too strongly, and changes between like cases by 0.30 eV (326%). The other methods' errors in the energies were 83% in rev-vdW-DF2, 78% in RPBE-D3, 101% in HSE06-D3 and 93% in ωB97M-V. All but one of those cases set a powder against the best site of a small patch of glass, which has deep hollows and strained Si. They leave out additions across a Si–O bond, by a rule made after the first results. On quartz, the one crystal, r²SCAN+rVV10's error was 5%. None of those adsorbates had Si. In 76 adsorptions of molecules on silicon and, less often, its oxide and nitride, mostly weak ones, the mean differences from our values corrected to CCSD(T) were 8% (0.05 eV) for r²SCAN+rVV10, 10% for rev-vdW-DF2, 12% for ωB97M-V, 15% for RPBE-D3 and 17% for HSE06-D3. In 70 random cases, two searches that were at least as thorough as this one differed by over 0.05 eV in five (by up to 1.2 eV, or about 50%), and in a sixth only one of them found a minimum with the molecule whole. So a lower structure is missed in a few per cent or more. In 25 cases, 1.3 to 2 times the area moved the energy by 0.02 eV on average (1%), and 0.19 at most. In 27 cases on nine crystalline faces, a slab half as thick again moved it by 0.01 eV on average (1%) and 0.08 at most, but on rutile TiO₂(110) the thickness moved it by up to 0.3 eV (12%). "}, "notes": ["This is one patch of 1.5 nm² of one glass, whose sites differ from each other and from other patches'. It has strained small rings, and hollows about 5 Å deep.", "Relaxed again without the adsorbate, the slab ended 0.02 eV below its first form in r²SCAN+rVV10, and the energies count from that lower one.", "The energies here count from a higher, metastable form."], "adsorption_energy_eV": {"CCSD(T)-corrected": -0.79, "RPA+rSE": -0.88, "RPA": -0.71, "r²SCAN+rVV10": -0.92, "rev-vdW-DF2": -0.94, "RPBE-D3": -0.95, "HSE06-D3": -1.0, "ωB97M-V": -0.87}, "agreement": "All the methods agree on the sign.", "by_how_much_each_binds_more_than_that_CCSD(T)_value_percent": {"RPA+rSE": 11, "RPA": -10, "r²SCAN+rVV10": 16, "rev-vdW-DF2": 19, "RPBE-D3": 20, "HSE06-D3": 27, "ωB97M-V": 10}, "parts_of_RPA+rSE_eV": {"without_correlation": 0.49, "RPA_correlation": -1.2, "single_excitations": -0.17}, "the_cluster": {"adsorption_energy_on_it_alone_eV": {"r²SCAN+rVV10": -0.72, "ωB97M-V": -0.64, "Hartree–Fock": 0.27, "MP2": -0.65, "RPA": -0.54, "RPA+rSE": -0.71, "CCSD(T)": -0.62}, "the_slab's_CCSD(T)_value_with_r²SCAN+rVV10_in_place_of_RPA+rSE_eV": -0.82, "whole_counterpoise_correction_of_extrapolated_MP2_eV": 0.015, "largest_T1_diagnostic": 0.012, "structure": {"about": "In Å, with z along the outward normal. The cluster's last 17 H are its caps.", "adsorbate": ["Si 0.00 0.00 0.00", "H -1.34 0.63 0.08", "H 0.28 -0.76 1.24", "H 0.08 -0.85 -1.20", "C 1.19 1.97 -1.42", "N 1.25 1.24 -0.15", "C 1.30 2.18 0.99", "H 2.08 2.59 -1.54", "H 0.32 2.64 -1.46", "H 1.14 1.28 -2.26", "H 2.17 2.83 0.88", "H 0.41 2.81 1.03", "H 1.40 1.62 1.92"], "cluster": ["Si -2.14 0.59 -4.42", "Si 4.23 4.34 -4.13", "Si -1.44 -2.45 -3.95", "O -1.48 -0.81 -3.88", "O -1.74 1.85 -3.45", "O 4.51 3.28 -2.95", "O -0.50 -3.16 -2.83", "Si -2.27 3.40 -3.35", "O 3.67 0.04 -2.62", "Si 0.11 -4.50 -2.14", "Si 2.70 -3.50 -1.73", "Si 4.86 3.62 -1.37", "Si 3.92 -0.82 -1.25", "O 1.31 -4.07 -1.16", "O 2.83 -2.00 -1.18", "O -1.48 4.47 -2.41", "O 3.69 4.49 -0.68", "H 3.59 5.43 -0.89", "O 5.14 2.27 -0.54", "H 4.50 1.54 -0.32", "O 3.66 0.20 -0.03", "H 2.68 0.56 -0.05", "H -1.66 0.85 -5.81", "H -3.61 0.56 -4.55", "H 3.91 3.74 -5.45", "H 5.45 5.14 -4.36", "H 3.09 5.16 -3.64", "H -0.98 -2.92 -5.29", "H -2.82 -2.93 -3.73", "H -2.06 3.98 -4.70", "H -3.65 3.43 -2.80", "H 3.97 -0.17 -3.51", "H 0.68 -5.43 -3.14", "H -0.87 -5.21 -1.29", "H 2.61 -3.46 -3.21", "H 3.78 -4.43 -1.29", "H 6.15 4.35 -1.35", "H 5.24 -1.51 -1.16", "H -1.95 5.21 -2.00"]}}, "run_times": ["r²SCAN+rVV10 and ωB97M-V on capped clusters or the free adsorbate, in a quadruple-zeta basis, in the DFT code (52 atoms): 11 s on one H100.", "r²SCAN+rVV10 and ωB97M-V on capped clusters or the free adsorbate, in a quadruple-zeta basis, in the DFT code (13 atoms): 10 s on 16 vCPUs (AMD EPYC).", "MP2 on capped clusters or the adsorbate, in triple- and quadruple-zeta bases, in the DFT code (52 atoms): 161 s on one H100.", "MP2 on capped clusters or the adsorbate, in triple- and quadruple-zeta bases, in the DFT code (13 atoms): 10 s on 16 vCPUs (AMD EPYC).", "the RPA on PBEsol's orbitals, for capped clusters or the adsorbate, in triple- and quadruple-zeta bases, in the DFT code (52 atoms): 147 s on one H100.", "the RPA on PBEsol's orbitals, for capped clusters or the adsorbate, in triple- and quadruple-zeta bases, in the DFT code (13 atoms): 11 s on 16 vCPUs (AMD EPYC).", "CCSD(T) on capped clusters or the free adsorbate, in a triple-zeta basis, in the DFT code (52 atoms): 55 s on one H100.", "CCSD(T) on capped clusters or the free adsorbate, in a triple-zeta basis, in the DFT code (13 atoms): 20 s on 16 vCPUs (AMD EPYC).", "the RPA on PBEsol's orbitals, in the DFT code, 2 runs (101 to 114 atoms): 92 to 98 s each on one H100.", "the RPA on PBEsol's orbitals, for the free adsorbate, in the DFT code (13 atoms): 30 s on one H200."]}